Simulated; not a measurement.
{"material": "amorphous SiO₂/largely crystalline HfO₂ with an oxide layer of 50% Rb and 50% Sr, at 10.9×10¹⁴ cations/cm²", "family": "thinner and thicker dipole layers between amorphous silica and largely crystalline hafnia", "design": {"dopant": "Rb", "codopant": "Sr", "share": 50, "cations": 12}, "added_cations_1e14_per_cm2": {"Rb": 5.44, "Sr": 5.44}, "method": "Learned potentials made this structure. NEP89 quenched the two films, and PET-MAD relaxed them, and then, with every mass set to 25 u, melted the middle of the stack at 5000 K, held it at 3200 K for 4.5 ps, cooled it to 1400 K in 9 ps and then to 100 K, and relaxed it. r²SCAN at 500 eV (PAW, Γ point, dipole correction) then relaxed it for up to 12 steps, towards 0.12 eV/Å. Atoms tagged 0 stayed where the potentials put them, and those tagged 2 moved as one body. The undoped stacks' and crystalline oxides' values were calculated beforehand in the DFT code, with the same PAW files. A threshold shift is the vacuum step of a blank, which is the same stack with a layer of HfO₂, less this stack's. The blank's layer has as many cations as this one. What HSE06 adds to the blank is taken from a blank with eight. No cell was tested for whether bonds still join the silica to the hafnia.", "check_against_measurements": "At this dose the method failed its check. With La, Al and Y, mean shifts from the blank were 0.37 V off, where predicting no shift gives 0.29, though the three came out in the measured order. From the stack with no layer, which wasn't the check's zero, they were 0.20 V off. The measured values were interpolated or scaled from other doses, and the other elements and quantities are unchecked at this one. No measured shift was compared for Rb. Measured with Sr alone, in other stacks: the most negative of five caps of unknown dose (Kirsch et al., Applied Physics Letters, 2008), whose shifts were 0.25 to 0.6 V in size (Sivasubramani et al., VLSI Symposium 2007).", "limits": "There is no silicon channel, gate metal or fixed charge, and the layer was put at the interface by hand. The potentials have no explicit long-range electrostatics. PET-MAD's energies favour large dipoles more than r²SCAN's do, so it probably exaggerates differences between layers. The slab's free faces can set its gap. The melt's height is fixed by an assumed volume for each oxide, which the added thickness mostly repeats.", "note": "This is one small glass. Its step scatters from glass to glass by 0.6 to 1.2 V, depending on the layer, so only the mean of many is a prediction. A state's shares are as the DFT code divides it among the atoms, and another division would give other shares.", "zero_of_the_shifts": "The blank only adds HfO₂ to HfO₂, which should shift nothing, yet its vacuum step lies 0.41 ± 0.05 V from that of the stack with no layer, for an unknown cause. So the zero of these shifts is unsure by about that much, and those from the blank were mostly more negative than the measured ones.", "threshold_shift_of_all_cells_V": {"mean": -2.36, "standard_error": 0.113, "cells": 120, "mean_from_the_stack_with_no_layer": -1.944}, "left_out_of_the_mean_because": "the gap was under 0.2 eV", "r2SCAN": {"vacuum_step_hafnia_less_silica_eV": -1.693, "slab_gap_eV": 0.043, "highest_filled_state_shares": {"Si": 0.45, "O": 0.5, "Hf": 0.01, "Sr": 0.02, "Rb": 0.02}, "lowest_empty_state_shares": {"Si": 0.0, "O": 0.39, "Hf": 0.6, "Sr": 0.0, "Rb": 0.0}, "threshold_shift_V": -0.129, "largest_force_left_eV_per_angstrom": 0.502, "dopants": {"Rb": {"effective_coordination_number": 5.63, "oxygen_bond_angstrom": 2.859, "share_of_its_oxygens_on_Si": 0.6, "share_of_its_oxygens_on_Hf": 0.4}, "Sr": {"effective_coordination_number": 4.55, "oxygen_bond_angstrom": 2.493, "share_of_its_oxygens_on_Si": 0.5, "share_of_its_oxygens_on_Hf": 0.44}}, "Si_O_Si_bridges": 43, "oxygens_on_one_Si": 9, "O_O_bonds": 1}, "structure_from_the_learned_potentials": {"cell_angstrom": [10.5, 10.5, 30.0], "elements": "Si Si Si O O O O O Si O O O O O O O O O Si O Si O O O Si O O O O O Si O Si O O Si Si O Si Si Si O O O Si O O O Si O O Si O Si Si O O O O O O O O Si O O O Si Si O Si Si Hf O O Hf Hf O Hf O O O O O O Hf O Hf O Hf Hf O O Hf Hf O O O O Hf O O Hf O O O O Hf Hf Hf O Hf O O O O O Hf O O O O O Hf O Hf Hf O Hf O O O Hf O Hf O O O O O Hf O O O Sr Sr Sr Sr O O O Rb Sr O Rb Rb O O O Rb Sr O Rb Rb O", "tags": "101000110010010110110100101010110101100011110110011011010001100101011000122122212221121222221212122211121121112211112121112121221111222221211121111111111111111111111", "positions_angstrom": [[4.613, 7.441, 11.147], [5.356, 6.507, 5.639], [5.303, 2.139, 8.963], [4.18, 5.397, 5.478], [1.628, 4.806, 5.406], [1.114, 8.47, 7.573], [4.618, 3.548, 9.449], [5.122, 3.397, 12.012], [8.049, 5.33, 5.851], [6.78, 2.412, 8.304], [0.699, 1.931, 12.129], [6.089, 2.103, 5.787], [2.906, 4.525, 7.702], [3.362, 1.55, 12.128], [0.042, 10.028, 5.774], [8.115, 5.733, 11.881], [5.342, 7.848, 12.487], [6.75, 5.894, 5.046], [2.326, 5.842, 8.389], [8.478, 0.96, 16.2], [1.043, 8.726, 5.981], [5.287, 7.984, 9.672], [2.514, 9.02, 5.422], [9.442, 9.755, 8.107], [0.609, 1.776, 9.239], [4.476, 9.098, 7.325], [3.068, 7.976, 11.067], [7.927, 3.803, 6.359], [1.867, 10.028, 12.202], [8.487, 1.21, 6.556], [8.987, 4.69, 11.104], [1.91, 1.065, 9.938], [0.017, 8.71, 8.731], [9.02, 4.955, 9.436], [3.513, 2.834, 5.765], [1.956, 1.017, 11.568], [9.554, 1.7, 11.634], [0.571, 7.324, 5.32], [4.574, 1.642, 6.138], [4.758, 7.742, 8.159], [4.99, 1.736, 11.948], [9.786, 1.3, 10.038], [5.395, 1.296, 10.376], [5.707, 1.013, 13.137], [0.358, 5.767, 5.759], [0.877, 3.361, 9.446], [0.785, 9.031, 10.092], [5.62, 6.753, 7.222], [9.351, 6.058, 8.285], [1.528, 5.816, 9.728], [8.724, 3.115, 11.509], [4.083, 9.208, 5.744], [4.608, 5.81, 10.87], [1.276, 4.429, 10.596], [9.804, 0.37, 6.978], [9.608, 7.427, 9.056], [4.896, 7.964, 5.02], [0.142, 5.61, 7.38], [4.504, 1.344, 7.743], [8.913, 0.566, 12.489], [2.701, 4.096, 11.275], [0.369, 1.413, 7.683], [4.37, 0.25, 5.32], [4.299, 4.251, 10.897], [9.456, 5.36, 5.024], [0.782, 7.68, 12.448], [3.315, 7.041, 8.325], [1.604, 8.572, 11.453], [8.369, 1.565, 17.685], [8.207, 6.273, 7.171], [3.06, 4.377, 6.079], [7.349, 2.369, 6.768], [5.99, 4.051, 18.114], [9.961, 5.181, 24.924], [6.465, 7.988, 24.979], [8.346, 7.717, 20.612], [1.215, 9.139, 24.548], [9.963, 10.431, 24.925], [8.212, 3.888, 24.553], [4.427, 1.394, 16.082], [1.213, 7.669, 23.158], [1.212, 5.145, 22.966], [2.962, 5.181, 24.92], [1.195, 5.71, 18.769], [9.759, 9.236, 20.706], [2.963, 1.305, 23.45], [4.484, 0.228, 19.206], [8.215, 9.138, 24.553], [6.46, 2.738, 24.98], [6.462, 1.302, 23.455], [1.212, 3.889, 24.548], [8.211, 2.417, 23.166], [6.087, 1.015, 21.282], [2.964, 6.555, 23.45], [7.958, 4.248, 20.86], [4.721, 10.394, 22.967], [5.666, 3.94, 20.639], [2.964, 7.991, 24.975], [4.718, 5.145, 22.968], [4.713, 3.889, 24.55], [2.742, 5.099, 16.328], [2.925, 6.177, 21.292], [1.112, 10.058, 20.941], [8.214, 7.668, 23.164], [1.348, 0.526, 19.222], [8.379, 7.555, 18.712], [8.212, 5.142, 22.97], [4.694, 9.585, 20.892], [1.067, 5.327, 20.768], [2.685, 4.395, 18.08], [4.716, 7.669, 23.162], [9.961, 1.303, 23.453], [4.972, 7.837, 19.948], [9.991, 4.003, 20.527], [7.934, 2.4, 20.422], [4.425, 5.411, 18.748], [8.212, 10.393, 22.97], [8.176, 0.451, 20.753], [6.462, 5.179, 24.927], [2.776, 9.026, 20.926], [6.978, 9.242, 20.684], [2.025, 3.601, 20.136], [1.211, 10.394, 22.966], [3.2, 1.021, 17.577], [9.966, 7.99, 24.976], [4.613, 2.163, 20.49], [4.717, 9.139, 24.551], [1.211, 2.418, 23.159], [0.494, 2.382, 19.532], [8.307, 0.29, 18.738], [6.782, 6.35, 21.315], [7.594, 4.886, 19.006], [6.464, 6.552, 23.454], [4.714, 2.419, 23.16], [9.962, 6.554, 23.452], [6.464, 10.429, 24.929], [2.964, 10.431, 24.918], [4.276, 2.827, 18.574], [2.961, 2.741, 24.974], [10.184, 1.235, 21.215], [4.827, 5.946, 20.655], [3.094, 1.23, 21.363], [9.963, 2.74, 24.977], [9.91, 6.506, 21.303], [6.568, 2.204, 15.225], [4.285, 9.929, 14.664], [9.366, 5.636, 17.512], [9.098, 7.401, 13.177], [1.824, 2.578, 17.642], [9.611, 2.557, 18.081], [8.473, 6.533, 15.354], [10.312, 9.256, 17.598], [6.051, 6.508, 14.891], [5.355, 8.366, 16.012], [0.072, 0.364, 14.657], [2.67, 3.193, 14.517], [2.416, 10.097, 16.477], [0.094, 4.81, 11.588], [6.927, 2.316, 17.738], [1.965, 7.112, 14.847], [6.497, 9.037, 17.992], [9.806, 7.217, 15.518], [7.375, 9.756, 10.569], [3.051, 7.839, 18.053], [6.126, 4.506, 16.243]]}, "structure_after_r2SCAN": {"cell_angstrom": [10.5, 10.5, 30.0], "elements": "Si Si Si O O O O O Si O O O O O O O O O Si O Si O O O Si O O O O O Si O Si O O Si Si O Si Si Si O O O Si O O O Si O O Si O Si Si O O O O O O O O Si O O O Si Si O Si Si Hf O O Hf Hf O Hf O O O O O O Hf O Hf O Hf Hf O O Hf Hf O O O O Hf O O Hf O O O O Hf Hf Hf O Hf O O O O O Hf O O O O O Hf O Hf Hf O Hf O O O Hf O Hf O O O O O Hf O O O Sr Sr Sr Sr O O O Rb Sr O Rb Rb O O O Rb Sr O Rb Rb O", "tags": "101000110010010110110100101010110101100011110110011011010001100101011000122122212221121222221212122211121121112211112121112121221111222221211121111111111111111111111", "positions_angstrom": [[4.745, 7.501, 11.058], [5.356, 6.507, 5.639], [5.276, 2.22, 8.876], [4.18, 5.397, 5.478], [1.628, 4.806, 5.406], [1.114, 8.47, 7.573], [4.772, 3.689, 9.347], [5.115, 3.41, 11.914], [8.049, 5.33, 5.851], [6.78, 2.412, 8.304], [0.777, 1.913, 12.118], [6.089, 2.103, 5.787], [2.906, 4.525, 7.702], [3.399, 1.552, 12.094], [0.042, 10.028, 5.774], [8.324, 5.811, 12.143], [5.568, 8.024, 12.312], [6.75, 5.894, 5.046], [2.168, 6.041, 7.858], [8.673, 0.348, 15.672], [1.043, 8.726, 5.981], [5.393, 8.038, 9.625], [2.514, 9.02, 5.422], [9.442, 9.755, 8.107], [0.615, 1.846, 9.205], [4.476, 9.098, 7.325], [3.176, 7.962, 11.103], [7.927, 3.803, 6.359], [1.969, 10.026, 12.1], [8.487, 1.21, 6.556], [9.14, 4.819, 11.2], [1.932, 1.125, 9.876], [0.017, 8.71, 8.731], [8.974, 5.053, 9.543], [3.513, 2.834, 5.765], [2.009, 1.018, 11.484], [9.634, 1.788, 11.66], [0.571, 7.324, 5.32], [4.574, 1.642, 6.138], [4.758, 7.742, 8.159], [4.994, 1.762, 11.78], [9.805, 1.376, 10.069], [5.271, 1.326, 10.227], [5.89, 0.898, 12.723], [0.358, 5.767, 5.759], [0.851, 3.415, 9.373], [0.82, 9.068, 10.063], [5.62, 6.753, 7.222], [9.351, 6.058, 8.285], [1.49, 5.941, 9.422], [8.865, 3.234, 11.654], [4.083, 9.208, 5.744], [4.832, 5.858, 11.005], [1.359, 4.634, 10.317], [9.804, 0.37, 6.978], [9.572, 7.457, 9.057], [4.896, 7.964, 5.02], [0.142, 5.61, 7.38], [4.504, 1.344, 7.743], [8.942, 0.692, 12.555], [2.772, 4.233, 11.046], [0.369, 1.413, 7.683], [4.37, 0.25, 5.32], [4.373, 4.349, 10.771], [9.456, 5.36, 5.024], [0.834, 7.712, 12.349], [3.315, 7.041, 8.325], [1.689, 8.567, 11.359], [8.795, 1.157, 17.067], [8.207, 6.273, 7.171], [3.06, 4.377, 6.079], [7.349, 2.369, 6.768], [6.573, 3.778, 17.425], [10.595, 4.928, 24.255], [7.098, 7.735, 24.31], [8.988, 7.501, 19.999], [1.849, 8.886, 23.879], [10.597, 10.178, 24.256], [8.846, 3.635, 23.884], [4.96, 1.226, 15.499], [1.847, 7.416, 22.489], [1.845, 4.892, 22.297], [3.596, 4.928, 24.251], [1.863, 5.57, 18.079], [10.431, 9.016, 20.068], [3.597, 1.052, 22.781], [5.089, 0.062, 18.576], [8.849, 8.885, 23.884], [7.094, 2.485, 24.311], [7.096, 1.049, 22.786], [1.846, 3.636, 23.879], [8.844, 2.164, 22.497], [6.735, 0.789, 20.625], [3.598, 6.302, 22.781], [8.544, 4.0, 20.184], [5.355, 10.141, 22.298], [6.283, 3.661, 19.988], [3.598, 7.738, 24.306], [5.352, 4.892, 22.299], [5.347, 3.636, 23.881], [3.589, 4.976, 15.692], [3.552, 5.916, 20.622], [1.786, 9.901, 20.26], [8.848, 7.415, 22.495], [1.956, 0.398, 18.547], [9.037, 7.256, 18.133], [8.846, 4.889, 22.301], [5.39, 9.337, 20.183], [1.677, 5.115, 20.044], [3.295, 4.217, 17.409], [5.35, 7.416, 22.493], [10.595, 1.05, 22.784], [5.608, 7.578, 19.31], [10.543, 3.853, 19.7], [8.606, 2.15, 19.732], [5.066, 5.168, 18.103], [8.846, 10.14, 22.301], [8.805, 0.208, 20.137], [7.096, 4.926, 24.258], [3.422, 8.845, 20.237], [7.601, 8.983, 20.126], [2.531, 3.37, 19.424], [1.845, 10.141, 22.297], [3.746, 0.858, 16.947], [10.6, 7.737, 24.307], [5.222, 1.897, 19.809], [5.351, 8.886, 23.882], [1.845, 2.165, 22.49], [0.981, 2.19, 18.756], [8.911, -0.054, 18.163], [7.42, 6.089, 20.658], [8.112, 4.617, 18.353], [7.098, 6.299, 22.785], [5.348, 2.166, 22.492], [10.596, 6.301, 22.783], [7.097, 10.176, 24.26], [3.598, 10.178, 24.25], [4.784, 2.639, 17.944], [3.595, 2.488, 24.305], [10.807, 1.04, 20.555], [5.459, 5.7, 19.989], [3.677, 1.035, 20.709], [10.597, 2.487, 24.308], [10.542, 6.266, 20.669], [7.156, 1.906, 14.492], [4.661, 9.691, 14.094], [9.548, 5.443, 16.653], [9.083, 7.98, 12.919], [2.329, 2.46, 16.905], [10.116, 2.12, 17.218], [8.545, 7.279, 15.193], [11.011, 8.864, 17.144], [6.339, 6.169, 14.172], [5.68, 8.027, 15.413], [0.603, 0.469, 14.58], [2.512, 3.365, 13.954], [2.915, 9.908, 15.929], [0.275, 4.895, 11.485], [7.406, 1.98, 17.203], [2.212, 6.953, 14.44], [7.368, 8.697, 16.922], [10.058, 7.248, 15.007], [7.382, 10.039, 10.255], [3.801, 7.639, 17.344], [7.091, 4.302, 15.635]]}, "run_times": ["melt and quench of 2 cells with the learned potential PET-MAD, 64 runs (165 atoms): 2,137 to 5,387 s each on 4 vCPUs (AMD EPYC, Intel Xeon).", "r²SCAN relaxation, 121 runs (165 atoms): 129 to 1,321 s each on 16 vCPUs (AMD EPYC, Intel Xeon).", "HSE06 single point, 4 runs (165 atoms): 450 to 978 s each on 16 vCPUs (AMD EPYC, Intel Xeon)."]}